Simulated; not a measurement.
{"formula": "Bi2AlSe2BrCl4", "space_group": "P-1", "property": "electronic permittivity and Born charges", "method": {"name": "HSE06 perturbation theory, with the ions held, on the structure from r²SCAN+rVV10", "program": "dft", "known_error": "In our tests of HSE06 on 19 crystals without moments, the electronic permittivity was typically 2% from the measured one, and at worst 35% too low."}, "notes": ["Those differ slightly, which adds to the error of any difference between the runs, and can by itself fail a check.", "The indices and the reflectance, at normal incidence, hold well below the gap and above the vibrations, and the polarisability is by Clausius and Mossotti's relation. A single permittivity is a mean over directions, and the single index and the reflectance follow from the mean electronic permittivity. The principal indices are listed lowest first, and the birefringence is their spread.", "Tensors have x along a and y in the plane of a and b, and a Born tensor is that of the atom at its site's listed position, with a row for each direction of the field. An element's sites are numbered in the structure's order.", "The structure's stability wasn't tested in HSE06.", "The values leave out spin–orbit coupling.", "The remaining notes are on the crystal's structure and ground state.", "Without spin–orbit coupling, the gap in r²SCAN+rVV10 of a compound of Pb, Bi or Po can be far wider than the real one, as it is in PbTe and Bi₂Te₃.", "With spin–orbit coupling a gap in r²SCAN+rVV10 is usually too narrow, so it needn't be nearer the real one than the gap without."], "caution": "Some of these results are doubtful; see the notes after them.", "values": {"electronic_permittivity": 5.49, "refractive_index": 2.34, "principal_refractive_indices": [2.074, 2.305, 2.616], "birefringence": 0.543, "reflectance_below_the_gap": 0.161, "electronic_polarisability_Å3_per_formula_unit": 39.6, "electronic_permittivity_tensor": [[5.39, 0.45, -0.23], [0.45, 6.7, 0.07], [-0.23, 0.07, 4.36]], "born_charges_e": [{"site": "Bi1", "mean": 3.91, "tensor": [[3.61, 0.56, -0.07], [0.53, 5.16, 0.16], [-0.23, 0.11, 2.97]]}, {"site": "Bi2", "mean": 3.81, "tensor": [[3.43, 0.54, -0.27], [0.58, 5.0, -0.1], [-0.35, 0.04, 3.0]]}, {"site": "Al", "mean": 2.8, "tensor": [[2.05, 0.11, -0.36], [0.09, 2.42, 0.1], [-0.31, 0.04, 3.92]]}, {"site": "Se1", "mean": -1.51, "tensor": [[-1.18, -0.51, 0.46], [-0.54, -2.46, -0.15], [0.34, -0.13, -0.88]]}, {"site": "Se2", "mean": -1.58, "tensor": [[-1.14, -0.48, 0.49], [-0.45, -2.67, -0.14], [0.36, -0.08, -0.93]]}, {"site": "Br1", "mean": -2.53, "tensor": [[-3.54, -0.04, -1.23], [-0.06, -3.43, 0.34], [-0.27, 0.05, -0.61]]}, {"site": "Br2", "mean": -2.53, "tensor": [[-3.5, 0.08, -1.18], [0.11, -3.51, 0.43], [-0.28, 0.11, -0.58]]}, {"site": "Cl1", "mean": -1.36, "tensor": [[-0.77, 0, 0.61], [0.01, -0.83, -0.22], [0.55, -0.19, -2.47]]}, {"site": "Cl2", "mean": -1.14, "tensor": [[-1.05, 0.04, -0.01], [0.05, -0.9, 0.06], [-0.14, 0.1, -1.47]]}, {"site": "Cl3", "mean": -1.22, "tensor": [[-0.58, 0.09, 0.09], [0.07, -1.29, -0.27], [-0.14, -0.4, -1.78]]}, {"site": "Cl4", "mean": -1.19, "tensor": [[-0.84, -0.37, 0.25], [-0.35, -0.95, 0.17], [0.18, 0.43, -1.77]]}]}, "structure": {"cell": {"a": 6.827, "b": 8.217, "c": 11.319, "alpha": 68.86, "beta": 73.73, "gamma": 72.49}, "sites": [["Bi", "2i", 0.2786, 0.1208, 0.1235], ["Bi", "2i", 0.2788, 0.6133, 0.1309], ["Al", "2i", 0.1646, 0.2285, 0.4624], ["Se", "2i", 0.4316, 0.7103, 0.8652], ["Se", "2i", 0.4392, 0.2104, 0.8562], ["Br", "1a", 0, 0, 0], ["Br", "1c", 0, 0.5, 0], ["Cl", "2i", 0.051, 0.1534, 0.6668], ["Cl", "2i", 0.0604, 0.6487, 0.6618], ["Cl", "2i", 0.3353, 0.9888, 0.4095], ["Cl", "2i", 0.3493, 0.4229, 0.4154]], "relaxed_in": "r²SCAN+rVV10", "starting_structure": "a measured one from the Crystallography Open Database"}, "ground_state": {"method": "r²SCAN+rVV10", "program": "dft", "energy_above_hull_meV_per_atom": 0, "magnetic_order": "none"}, "notes_on_the_results": {"notes": ["The field's first k-mesh was too coarse, so HSE06's response is from a finer one.", "Light that passes straight through the layers has indices of 2.289 and 2.616, which differ by 0.328.", "Where the gap without exact exchange is narrow or closed, as it is here, HSE06's electronic permittivity can be far off. In our test on PbS, as HSE06 relaxed it, it was 24% too low."]}, "run_times": {"this_property": ["HSE06 single point (20 atoms, 12 k-points): 37 s on 16 vCPUs (Intel Xeon).", "HSE06 DFPT permittivity and Born charges with their ground state (20 atoms, 12 k-points): 15 min on 32 vCPUs (Intel Xeon).", "r²SCAN DFPT permittivity and Born charges with their ground state (20 atoms, 12 k-points): 2.2 min on 16 vCPUs (Intel Xeon).", "r²SCAN DFPT permittivity and Born charges with their ground state (20 atoms, 30 k-points, 90-point k-mesh for the density and further k-points of its own for the field's response): 4.6 min on 16 vCPUs (AMD EPYC).", "HSE06 DFPT permittivity and Born charges with their ground state (20 atoms, 48 k-points, further k-points of its own for the field's response): 12 min on 32 vCPUs (Intel Xeon).", "Together these used 17 vCPU-hours."]}}